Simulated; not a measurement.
{"material": "amorphous BeHfO₃ on GaN", "family": "amorphous insulators on GaN and silicon carbide", "design": {"channel": "GaN", "host": "Be", "guest": "Hf", "share": 0.5, "nitrogen": 0}, "what": "one periodic stack of amorphous BeHfO₃ and GaN(0001), with two interfaces", "formula": "Be24Ga120Hf24H18N120O81", "method": "Quenched from the melt with the learned potential PET-MAD, and partly relaxed in r²SCAN with the channel's inner planes held. The barriers use this stack's line-up, HSE06 edges for the channel, and dielectric-dependent PBE0 edges for the vibrating glass. The channel is two mirrored halves, whose backs are capped with hydrogen and face each other across a gap.", "check_against_measurements": {"summary": "Barriers for holes were compared with 18 photoemission values from three groups, mostly of simple oxides on GaN. A change of insulator within one group's values was 0.63 eV off, against 1.03 eV for predicting no change, but among the metal oxides alone it was hardly better than predicting no change. Barriers for electrons failed the same check (1.6 eV off, no better than no change), and oxynitrides, the interface's own dipole and the other properties are unchecked.", "properties": {"barrier for holes": {"bar": "missed, with an error in a change of 0.63 eV, where 0.5 was allowed and predicting no change gives 1.03", "least_change_taken_as_resolved": "0.65 eV"}}, "failed": {"barrier for electrons": "an error in a change of 1.63 eV, against a bar of 0.50 and 1.60 for predicting no change"}}, "known_limit": "Against 12 measured cases on GaN and SiC, ten of this method's conduction edges were within about 0.8 eV, as often high as low. MgO's was about 3 eV too low, and that of an oxide of Al and Ti 1.5 eV too high. So a change in the barrier for electrons between insulators was no better than predicting none.", "caveats": ["By our own rule, a cell is partly crystallised if its cations' strongest Bragg peak is over half a perfect crystal's. Glassy ones have 0.15 to 0.4 of it, and some lie between.", "The hybrid's gaps of these glasses can miss those of real films by about 2 eV either way. Silica's is 9.9 eV against a measured 8.9 (Afanas'ev and Stesmans, 2000), and MgO's barriers on GaN are 2.3 eV for holes and 0.1 for electrons, against a measured 1.2 and 2.8 (Supardan and colleagues, 2019)."], "against_photoemission": "This very pair wasn't compared. In the check's HfO₂ on GaN, the barrier for holes is 0.31 eV above the median of 2 series of measurements (whose values span 1.3 eV). This design may miss by another amount.", "quench_ps": 13.8, "partly_crystallised": false, "strongest_bragg_peak_of_the_cations": 0.186, "barriers_ev": {"electrons": 1.997, "holes": 1.394}, "r2scan_gap_at_one_k_point_ev": 2.144, "largest_force_left_ev_angstrom": 0.066, "structure_from_learned_potential": {"lattice_angstrom": [[9.567, 5.524, 0.0], [-9.567, 5.524, 0.0], [0.0, 0.0, 45.008]], "sites_fractional": [["Ga", 0.0043, 0.5051, 0.6216], ["Ga", 0.1769, 0.8368, 0.6218], ["Ga", 0.004, 0.0043, 0.6195], ["Ga", 0.17, 0.3386, 0.6239], ["Ga", 0.3424, 0.67, 0.6241], ["Ga", 0.3288, 0.165, 0.6214], ["Ga", 0.5057, 0.4975, 0.6232], ["Ga", 0.6741, 0.8366, 0.6246], ["Ga", 0.508, 0.0032, 0.624], ["Ga", 0.6698, 0.3323, 0.6223], ["Ga", 0.8416, 0.6751, 0.6253], ["Ga", 0.8392, 0.1719, 0.6264], ["N", 0.1754, 0.6678, 0.6085], ["N", 0.3415, 0.0045, 0.6089], ["N", 0.1683, 0.1739, 0.6076], ["N", 0.3387, 0.501, 0.6097], ["N", 0.5067, 0.8347, 0.6092], ["N", 0.5005, 0.3308, 0.6082], ["N", 0.6719, 0.6676, 0.6104], ["N", 0.8349, 0.0049, 0.609], ["N", 0.674, 0.1678, 0.609], ["N", 0.8355, 0.5055, 0.6098], ["N", 0.0074, 0.8362, 0.6084], ["N", 0.0037, 0.3367, 0.6096], ["Ga", 0.1684, 0.6666, 0.5654], ["Ga", 0.3351, 0.0007, 0.5656], ["Ga", 0.1672, 0.1683, 0.5648], ["Ga", 0.3338, 0.5001, 0.5661], ["Ga", 0.5009, 0.8333, 0.5661], ["Ga", 0.5001, 0.3332, 0.5654], ["Ga", 0.6677, 0.6671, 0.5664], ["Ga", 0.8321, 0.001, 0.5659], ["Ga", 0.6679, 0.1662, 0.5661], ["Ga", 0.8333, 0.5011, 0.566], ["Ga", 0.0005, 0.8328, 0.5654], ["Ga", 0.9999, 0.3326, 0.5661], ["N", 0.0, 0.5, 0.5515], ["N", 0.1667, 0.8333, 0.5515], ["N", 0.0, 0.0, 0.5515], ["N", 0.1667, 0.3333, 0.5515], ["N", 0.3333, 0.6667, 0.5515], ["N", 0.3333, 0.1667, 0.5515], ["N", 0.5, 0.5, 0.5515], ["N", 0.6667, 0.8333, 0.5515], ["N", 0.5, 0.0, 0.5515], ["N", 0.6667, 0.3333, 0.5515], ["N", 0.8333, 0.6667, 0.5515], ["N", 0.8333, 0.1667, 0.5515], ["Ga", 0.0, 0.5, 0.508], ["Ga", 0.1667, 0.8333, 0.508], ["Ga", 0.0, 0.0, 0.508], ["Ga", 0.1667, 0.3333, 0.508], ["Ga", 0.3333, 0.6667, 0.508], ["Ga", 0.3333, 0.1667, 0.508], ["Ga", 0.5, 0.5, 0.508], ["Ga", 0.6667, 0.8333, 0.508], ["Ga", 0.5, 0.0, 0.508], ["Ga", 0.6667, 0.3333, 0.508], ["Ga", 0.8333, 0.6667, 0.508], ["Ga", 0.8333, 0.1667, 0.508], ["N", 0.1667, 0.6667, 0.4938], ["N", 0.3333, 1.0, 0.4938], ["N", 0.1667, 0.1667, 0.4938], ["N", 0.3333, 0.5, 0.4938], ["N", 0.5, 0.8333, 0.4938], ["N", 0.5, 0.3333, 0.4938], ["N", 0.6667, 0.6667, 0.4938], ["N", 0.8333, 1.0, 0.4938], ["N", 0.6667, 0.1667, 0.4938], ["N", 0.8333, 0.5, 0.4938], ["N", 0.0, 0.8333, 0.4938], ["N", 1.0, 0.3333, 0.4938], ["Ga", 0.1667, 0.6667, 0.4503], ["Ga", 0.3333, 1.0, 0.4503], ["Ga", 0.1667, 0.1667, 0.4503], ["Ga", 0.3333, 0.5, 0.4503], ["Ga", 0.5, 0.8333, 0.4503], ["Ga", 0.5, 0.3333, 0.4503], ["Ga", 0.6667, 0.6667, 0.4503], ["Ga", 0.8333, 1.0, 0.4503], ["Ga", 0.6667, 0.1667, 0.4503], ["Ga", 0.8333, 0.5, 0.4503], ["Ga", 0.0, 0.8333, 0.4503], ["Ga", 1.0, 0.3333, 0.4503], ["N", 0.0, 0.5, 0.4361], ["N", 0.1667, 0.8333, 0.4361], ["N", 0.0, 0.0, 0.4361], ["N", 0.1667, 0.3333, 0.4361], ["N", 0.3333, 0.6667, 0.4361], ["N", 0.3333, 0.1667, 0.4361], ["N", 0.5, 0.5, 0.4361], ["N", 0.6667, 0.8333, 0.4361], ["N", 0.5, 0.0, 0.4361], ["N", 0.6667, 0.3333, 0.4361], ["N", 0.8333, 0.6667, 0.4361], ["N", 0.8333, 0.1667, 0.4361], ["Ga", 0.0, 0.5, 0.3926], ["Ga", 0.1667, 0.8333, 0.3926], ["Ga", 0.0, 0.0, 0.3926], ["Ga", 0.1667, 0.3333, 0.3926], ["Ga", 0.3333, 0.6667, 0.3926], ["Ga", 0.3333, 0.1667, 0.3926], ["Ga", 0.5, 0.5, 0.3926], ["Ga", 0.6667, 0.8333, 0.3926], ["Ga", 0.5, 0.0, 0.3926], ["Ga", 0.6667, 0.3333, 0.3926], ["Ga", 0.8333, 0.6667, 0.3926], ["Ga", 0.8333, 0.1667, 0.3926], ["N", 0.1667, 0.6667, 0.3784], ["N", 0.3333, 1.0, 0.3784], ["N", 0.1667, 0.1667, 0.3784], ["N", 0.3333, 0.5, 0.3784], ["N", 0.5, 0.8333, 0.3784], ["N", 0.5, 0.3333, 0.3784], ["N", 0.6667, 0.6667, 0.3784], ["N", 0.8333, 1.0, 0.3784], ["N", 0.6667, 0.1667, 0.3784], ["N", 0.8333, 0.5, 0.3784], ["N", 0.0, 0.8333, 0.3784], ["N", 1.0, 0.3333, 0.3784], ["H", 0.3333, 1.0, 0.3557], ["H", 0.1667, 0.1667, 0.3557], ["H", 0.3333, 0.5, 0.3557], ["H", 0.5, 0.8333, 0.3557], ["H", 0.6667, 0.6667, 0.3557], ["H", 0.6667, 0.1667, 0.3557], ["H", 0.8333, 0.5, 0.3557], ["H", 0.0, 0.8333, 0.3557], ["H", 1.0, 0.3333, 0.3557], ["Ga", 0.0036, 0.4977, 0.0011], ["Ga", 0.1715, 0.8332, 0.0001], ["Ga", 0.9997, 0.9919, 0.9984], ["Ga", 0.1688, 0.3366, 0.0013], ["Ga", 0.3434, 0.6688, 0.9973], ["Ga", 0.3365, 0.1705, 0.0009], ["Ga", 0.5014, 0.497, 0.0019], ["Ga", 0.6689, 0.8365, 0.0006], ["Ga", 0.5031, 0.0044, 0.9988], ["Ga", 0.6711, 0.3318, 0.0013], ["Ga", 0.8346, 0.6658, 0.0033], ["Ga", 0.843, 0.168, 0.0001], ["N", 0.1738, 0.6657, 0.0124], ["N", 0.3371, 0.003, 0.0145], ["N", 0.1648, 0.1645, 0.0127], ["N", 0.3376, 0.5031, 0.0152], ["N", 0.5008, 0.8372, 0.0133], ["N", 0.505, 0.3327, 0.0152], ["N", 0.6668, 0.6676, 0.0143], ["N", 0.8383, 0.9994, 0.0144], ["N", 0.6731, 0.1651, 0.0135], ["N", 0.8365, 0.4989, 0.0151], ["N", 0.0045, 0.8316, 0.0148], ["N", 0.0025, 0.3334, 0.0159], ["Ga", 0.1683, 0.6665, 0.0569], ["Ga", 0.3343, 0.0005, 0.0576], ["Ga", 0.1659, 0.1661, 0.0571], ["Ga", 0.3336, 0.5011, 0.0579], ["Ga", 0.4993, 0.8336, 0.0571], ["Ga", 0.5006, 0.3331, 0.0583], ["Ga", 0.6661, 0.667, 0.058], ["Ga", 0.8344, 0.0002, 0.0576], ["Ga", 0.6675, 0.1658, 0.0574], ["Ga", 0.8338, 0.4994, 0.0583], ["Ga", 0.0014, 0.8341, 0.058], ["Ga", 0.0001, 0.3331, 0.0584], ["N", 0.0, 0.5, 0.0719], ["N", 0.1667, 0.8333, 0.0719], ["N", 0.0, 0.0, 0.0719], ["N", 0.1667, 0.3333, 0.0719], ["N", 0.3333, 0.6667, 0.0719], ["N", 0.3333, 0.1667, 0.0719], ["N", 0.5, 0.5, 0.0719], ["N", 0.6667, 0.8333, 0.0719], ["N", 0.5, 0.0, 0.0719], ["N", 0.6667, 0.3333, 0.0719], ["N", 0.8333, 0.6667, 0.0719], ["N", 0.8333, 0.1667, 0.0719], ["Ga", 0.0, 0.5, 0.1154], ["Ga", 0.1667, 0.8333, 0.1154], ["Ga", 0.0, 0.0, 0.1154], ["Ga", 0.1667, 0.3333, 0.1154], ["Ga", 0.3333, 0.6667, 0.1154], ["Ga", 0.3333, 0.1667, 0.1154], ["Ga", 0.5, 0.5, 0.1154], ["Ga", 0.6667, 0.8333, 0.1154], ["Ga", 0.5, 0.0, 0.1154], ["Ga", 0.6667, 0.3333, 0.1154], ["Ga", 0.8333, 0.6667, 0.1154], ["Ga", 0.8333, 0.1667, 0.1154], ["N", 0.1667, 0.6667, 0.1296], ["N", 0.3333, 1.0, 0.1296], ["N", 0.1667, 0.1667, 0.1296], ["N", 0.3333, 0.5, 0.1296], ["N", 0.5, 0.8333, 0.1296], ["N", 0.5, 0.3333, 0.1296], ["N", 0.6667, 0.6667, 0.1296], ["N", 0.8333, 1.0, 0.1296], ["N", 0.6667, 0.1667, 0.1296], ["N", 0.8333, 0.5, 0.1296], ["N", 0.0, 0.8333, 0.1296], ["N", 1.0, 0.3333, 0.1296], ["Ga", 0.1667, 0.6667, 0.1731], ["Ga", 0.3333, 1.0, 0.1731], ["Ga", 0.1667, 0.1667, 0.1731], ["Ga", 0.3333, 0.5, 0.1731], ["Ga", 0.5, 0.8333, 0.1731], ["Ga", 0.5, 0.3333, 0.1731], ["Ga", 0.6667, 0.6667, 0.1731], ["Ga", 0.8333, 1.0, 0.1731], ["Ga", 0.6667, 0.1667, 0.1731], ["Ga", 0.8333, 0.5, 0.1731], ["Ga", 0.0, 0.8333, 0.1731], ["Ga", 1.0, 0.3333, 0.1731], ["N", 0.0, 0.5, 0.1873], ["N", 0.1667, 0.8333, 0.1873], ["N", 0.0, 0.0, 0.1873], ["N", 0.1667, 0.3333, 0.1873], ["N", 0.3333, 0.6667, 0.1873], ["N", 0.3333, 0.1667, 0.1873], ["N", 0.5, 0.5, 0.1873], ["N", 0.6667, 0.8333, 0.1873], ["N", 0.5, 0.0, 0.1873], ["N", 0.6667, 0.3333, 0.1873], ["N", 0.8333, 0.6667, 0.1873], ["N", 0.8333, 0.1667, 0.1873], ["Ga", 0.0, 0.5, 0.2308], ["Ga", 0.1667, 0.8333, 0.2308], ["Ga", 0.0, 0.0, 0.2308], ["Ga", 0.1667, 0.3333, 0.2308], ["Ga", 0.3333, 0.6667, 0.2308], ["Ga", 0.3333, 0.1667, 0.2308], ["Ga", 0.5, 0.5, 0.2308], ["Ga", 0.6667, 0.8333, 0.2308], ["Ga", 0.5, 0.0, 0.2308], ["Ga", 0.6667, 0.3333, 0.2308], ["Ga", 0.8333, 0.6667, 0.2308], ["Ga", 0.8333, 0.1667, 0.2308], ["N", 0.1667, 0.6667, 0.245], ["N", 0.3333, 1.0, 0.245], ["N", 0.1667, 0.1667, 0.245], ["N", 0.3333, 0.5, 0.245], ["N", 0.5, 0.8333, 0.245], ["N", 0.5, 0.3333, 0.245], ["N", 0.6667, 0.6667, 0.245], ["N", 0.8333, 1.0, 0.245], ["N", 0.6667, 0.1667, 0.245], ["N", 0.8333, 0.5, 0.245], ["N", 0.0, 0.8333, 0.245], ["N", 1.0, 0.3333, 0.245], ["H", 0.3333, 1.0, 0.2677], ["H", 0.1667, 0.1667, 0.2677], ["H", 0.3333, 0.5, 0.2677], ["H", 0.5, 0.8333, 0.2677], ["H", 0.6667, 0.6667, 0.2677], ["H", 0.6667, 0.1667, 0.2677], ["H", 0.8333, 0.5, 0.2677], ["H", 0.0, 0.8333, 0.2677], ["H", 1.0, 0.3333, 0.2677], ["Hf", 0.0132, 0.3993, 0.6944], ["O", 0.5168, 0.6712, 0.7152], ["Be", 0.587, 0.1893, 0.9429], ["O", 0.6763, 0.96, 0.908], ["O", 0.4856, 0.3584, 0.8759], ["Hf", 0.2475, 0.6584, 0.7466], ["O", 0.3958, 0.0948, 0.7136], ["Hf", 0.5036, 0.545, 0.8626], ["O", 0.058, 0.3958, 0.8325], ["O", 0.6733, 0.3304, 0.9597], ["O", 0.5087, 0.5571, 0.9091], ["Hf", 0.4642, 0.4872, 0.7922], ["O", 0.6603, 0.3069, 0.8547], ["O", 0.963, 0.9402, 0.9578], ["O", 0.7442, 0.1752, 0.8077], ["Be", 0.6685, 0.4285, 0.8762], ["O", 0.8714, 0.4993, 0.8138], ["O", 0.0064, 0.5246, 0.6625], ["O", 0.4944, 0.4596, 0.6643], ["O", 0.0862, 0.17, 0.8497], ["O", 0.9694, 0.7083, 0.9152], ["O", 0.7137, 0.0033, 0.7117], ["Hf", 0.1163, 0.3109, 0.755], ["O", 0.6008, 0.557, 0.7573], ["Be", 0.7848, 0.7548, 0.8839], ["O", 0.1647, 0.7391, 0.7775], ["O", 0.4752, 0.2824, 0.7848], ["O", 0.8952, 0.1823, 0.9598], ["Hf", 0.9284, 0.1962, 0.8214], ["O", 0.0215, 0.2316, 0.7156], ["Be", 0.6437, 0.4487, 0.7501], ["Hf", 0.4603, 0.1572, 0.864], ["Hf", 0.4744, 0.3616, 0.9251], ["O", 0.2177, 0.4872, 0.7204], ["O", 0.8805, 0.726, 0.6666], ["O", 0.2767, 0.0278, 0.7765], ["Be", 0.892, 0.7861, 0.9404], ["O", 0.6736, 0.866, 0.9605], ["O", 0.1709, 0.3508, 0.6671], ["Hf", 0.3174, 0.0164, 0.9371], ["O", 0.5909, 0.3482, 0.7232], ["O", 0.0465, 0.7233, 0.8376], ["O", 0.5012, 0.6354, 0.8235], ["O", 0.3027, 0.3468, 0.7654], ["Be", 0.6153, 0.6913, 0.742], ["Hf", 0.8352, 0.659, 0.8287], ["O", 0.8166, 0.7852, 0.8043], ["O", 0.3929, 0.6584, 0.9559], ["O", 0.5238, 0.9824, 0.6638], ["O", 0.1972, 0.8214, 0.6616], ["O", 0.9768, 0.4649, 0.9601], ["O", 0.6509, 0.757, 0.871], ["O", 0.1763, 0.3911, 0.9621], ["O", 0.5419, 0.8909, 0.8199], ["O", 0.5018, 0.1127, 0.8172], ["Be", 0.3719, 0.1203, 0.8036], ["O", 0.392, 0.6568, 0.7757], ["O", 0.4981, 0.183, 0.9142], ["O", 0.7438, 0.8306, 0.7506], ["O", 0.3081, 0.1387, 0.8348], ["Hf", 0.8549, 0.5201, 0.9374], ["O", 0.9319, 0.858, 0.8662], ["O", 0.2148, 0.7291, 0.8814], ["Be", 0.5904, 0.0425, 0.8108], ["Hf", 0.6239, 0.917, 0.8625], ["Hf", 0.539, 0.8521, 0.6899], ["Hf", 0.8498, 0.0137, 0.934], ["Hf", 0.3491, 0.1927, 0.7467], ["O", 0.4558, 0.4621, 0.962], ["O", 0.2722, 0.6362, 0.831], ["Be", 0.7256, 0.3305, 0.7324], ["O", 0.1397, 0.8699, 0.7159], ["Hf", 0.4799, 0.2719, 0.6839], ["O", 0.6972, 0.4377, 0.9102], ["O", 0.7803, 0.7904, 0.9186], ["O", 0.6253, 0.4885, 0.8177], ["O", 0.731, 0.5941, 0.8681], ["O", 0.8258, 0.0363, 0.8509], ["O", 0.8173, 0.2918, 0.7145], ["O", 0.5011, 0.0403, 0.9574], ["O", 0.6392, 0.3004, 0.6616], ["O", 0.9815, 0.0811, 0.8998], ["O", 0.2772, 0.4881, 0.8717], ["Be", 0.8006, 0.9371, 0.725], ["O", 0.3367, 0.3159, 0.7086], ["Be", 0.3037, 0.9316, 0.7117], ["Hf", 0.0846, 0.8084, 0.8797], ["O", 0.1008, 0.4714, 0.7735], ["Be", 0.0244, 0.3535, 0.9476], ["Be", 0.1438, 0.8744, 0.7724], ["O", 0.3855, 0.6657, 0.6647], ["Be", 0.0442, 0.9314, 0.7312], ["O", 0.4369, 0.7514, 0.8873], ["Be", 0.3325, 0.4951, 0.9551], ["Be", 0.2284, 0.4655, 0.8367], ["Be", 0.9558, 0.0194, 0.8661], ["Be", 0.4344, 0.7222, 0.8095], ["O", 0.002, 0.8593, 0.7626], ["O", 0.9254, 0.9344, 0.709], ["O", 0.0547, 0.5814, 0.7176], ["O", 0.1481, 0.1018, 0.7334], ["Hf", 0.5636, 0.7504, 0.924], ["O", 0.8279, 0.6511, 0.9623], ["O", 0.9964, 0.0102, 0.6598], ["Hf", 0.3744, 0.5075, 0.6907], ["O", 0.9998, 0.169, 0.7847], ["Hf", 0.0403, 0.7099, 0.6864], ["Hf", 0.6699, 0.3282, 0.8066], ["Hf", 0.1235, 0.1518, 0.69], ["Be", 0.8558, 0.829, 0.7724], ["Be", 0.7817, 0.1515, 0.6964], ["O", 0.3428, 0.1787, 0.9595], ["O", 0.025, 0.3532, 0.913], ["Be", 0.8655, 0.8719, 0.6755], ["O", 0.7396, 0.3949, 0.7639], ["O", 0.2774, 0.2874, 0.914], ["Hf", 0.0827, 0.583, 0.8098], ["O", 0.2451, 0.9879, 0.8941], ["O", 0.8678, 0.2098, 0.667], ["O", 0.3631, 0.8267, 0.7186], ["O", 0.3091, 0.3808, 0.8259], ["O", 0.7024, 0.841, 0.6657], ["Be", 0.284, 0.6387, 0.8693], ["Hf", 0.1308, 0.2896, 0.8915], ["Be", 0.2325, 0.2229, 0.8346], ["O", 0.2919, 0.1574, 0.6623], ["O", 0.4792, 0.987, 0.8726], ["O", 0.1934, 0.8536, 0.96], ["Be", 0.3683, 0.8437, 0.8839]]}, "structure_after_r2scan": {"lattice_angstrom": [[9.567, 5.524, 0.0], [-9.567, 5.524, 0.0], [0.0, 0.0, 45.008]], "sites_fractional": [["Ga", 0.0013, 0.5046, 0.6215], ["Ga", 0.174, 0.8357, 0.6215], ["Ga", 0.0013, 0.0029, 0.6198], ["Ga", 0.1678, 0.3376, 0.6237], ["Ga", 0.3395, 0.6692, 0.6241], ["Ga", 0.3277, 0.165, 0.6224], ["Ga", 0.5027, 0.4965, 0.6234], ["Ga", 0.6705, 0.8356, 0.6245], ["Ga", 0.5049, 0.0026, 0.624], ["Ga", 0.6651, 0.3293, 0.6217], ["Ga", 0.8385, 0.6738, 0.6249], ["Ga", 0.8363, 0.1712, 0.6263], ["N", 0.1728, 0.6668, 0.6084], ["N", 0.3389, 0.0043, 0.609], ["N", 0.1665, 0.1724, 0.6081], ["N", 0.3366, 0.5006, 0.6098], ["N", 0.5038, 0.8339, 0.6093], ["N", 0.4973, 0.3305, 0.6081], ["N", 0.669, 0.6667, 0.6104], ["N", 0.8326, 0.0039, 0.6091], ["N", 0.6716, 0.1658, 0.6088], ["N", 0.8318, 0.5034, 0.6098], ["N", 0.0049, 0.8356, 0.6083], ["N", 0.0016, 0.3364, 0.6097], ["Ga", 0.1682, 0.6665, 0.5654], ["Ga", 0.335, 0.0011, 0.5657], ["Ga", 0.1671, 0.1682, 0.5651], ["Ga", 0.3336, 0.5001, 0.5662], ["Ga", 0.5006, 0.8334, 0.5662], ["Ga", 0.4994, 0.333, 0.5654], ["Ga", 0.6671, 0.6669, 0.5664], ["Ga", 0.8319, 0.001, 0.566], ["Ga", 0.6676, 0.1658, 0.566], ["Ga", 0.8327, 0.5009, 0.566], ["Ga", 0.0003, 0.8329, 0.5653], ["Ga", 0.9997, 0.3327, 0.5661], ["N", 0.0, 0.5, 0.5515], ["N", 0.1667, 0.8333, 0.5515], ["N", 0.0, 0.0, 0.5515], ["N", 0.1667, 0.3333, 0.5515], ["N", 0.3333, 0.6667, 0.5515], ["N", 0.3333, 0.1667, 0.5515], ["N", 0.5, 0.5, 0.5515], ["N", 0.6667, 0.8333, 0.5515], ["N", 0.5, 0.0, 0.5515], ["N", 0.6667, 0.3333, 0.5515], ["N", 0.8333, 0.6667, 0.5515], ["N", 0.8333, 0.1667, 0.5515], ["Ga", 0.0, 0.5, 0.508], ["Ga", 0.1667, 0.8333, 0.508], ["Ga", 0.0, 0.0, 0.508], ["Ga", 0.1667, 0.3333, 0.508], ["Ga", 0.3333, 0.6667, 0.508], ["Ga", 0.3333, 0.1667, 0.508], ["Ga", 0.5, 0.5, 0.508], ["Ga", 0.6667, 0.8333, 0.508], ["Ga", 0.5, 0.0, 0.508], ["Ga", 0.6667, 0.3333, 0.508], ["Ga", 0.8333, 0.6667, 0.508], ["Ga", 0.8333, 0.1667, 0.508], ["N", 0.1667, 0.6667, 0.4938], ["N", 0.3333, 1.0, 0.4938], ["N", 0.1667, 0.1667, 0.4938], ["N", 0.3333, 0.5, 0.4938], ["N", 0.5, 0.8333, 0.4938], ["N", 0.5, 0.3333, 0.4938], ["N", 0.6667, 0.6667, 0.4938], ["N", 0.8333, 1.0, 0.4938], ["N", 0.6667, 0.1667, 0.4938], ["N", 0.8333, 0.5, 0.4938], ["N", 0.0, 0.8333, 0.4938], ["N", 1.0, 0.3333, 0.4938], ["Ga", 0.1667, 0.6667, 0.4503], ["Ga", 0.3333, 1.0, 0.4503], ["Ga", 0.1667, 0.1667, 0.4503], ["Ga", 0.3333, 0.5, 0.4503], ["Ga", 0.5, 0.8333, 0.4503], ["Ga", 0.5, 0.3333, 0.4503], ["Ga", 0.6667, 0.6667, 0.4503], ["Ga", 0.8333, 1.0, 0.4503], ["Ga", 0.6667, 0.1667, 0.4503], ["Ga", 0.8333, 0.5, 0.4503], ["Ga", 0.0, 0.8333, 0.4503], ["Ga", 1.0, 0.3333, 0.4503], ["N", 0.0, 0.5, 0.4361], ["N", 0.1667, 0.8333, 0.4361], ["N", 0.0, 0.0, 0.4361], ["N", 0.1667, 0.3333, 0.4361], ["N", 0.3333, 0.6667, 0.4361], ["N", 0.3333, 0.1667, 0.4361], ["N", 0.5, 0.5, 0.4361], ["N", 0.6667, 0.8333, 0.4361], ["N", 0.5, 0.0, 0.4361], ["N", 0.6667, 0.3333, 0.4361], ["N", 0.8333, 0.6667, 0.4361], ["N", 0.8333, 0.1667, 0.4361], ["Ga", 0.0, 0.5, 0.3926], ["Ga", 0.1667, 0.8333, 0.3926], ["Ga", 0.0, 0.0, 0.3926], ["Ga", 0.1667, 0.3333, 0.3926], ["Ga", 0.3333, 0.6667, 0.3926], ["Ga", 0.3333, 0.1667, 0.3926], ["Ga", 0.5, 0.5, 0.3926], ["Ga", 0.6667, 0.8333, 0.3926], ["Ga", 0.5, 0.0, 0.3926], ["Ga", 0.6667, 0.3333, 0.3926], ["Ga", 0.8333, 0.6667, 0.3926], ["Ga", 0.8333, 0.1667, 0.3926], ["N", 0.1667, 0.6667, 0.3784], ["N", 0.3333, 1.0, 0.3784], ["N", 0.1667, 0.1667, 0.3784], ["N", 0.3333, 0.5, 0.3784], ["N", 0.5, 0.8333, 0.3784], ["N", 0.5, 0.3333, 0.3784], ["N", 0.6667, 0.6667, 0.3784], ["N", 0.8333, 1.0, 0.3784], ["N", 0.6667, 0.1667, 0.3784], ["N", 0.8333, 0.5, 0.3784], ["N", 0.0, 0.8333, 0.3784], ["N", 1.0, 0.3333, 0.3784], ["H", 0.3333, 1.0, 0.3557], ["H", 0.1667, 0.1667, 0.3557], ["H", 0.3333, 0.5, 0.3557], ["H", 0.5, 0.8333, 0.3557], ["H", 0.6667, 0.6667, 0.3557], ["H", 0.6667, 0.1667, 0.3557], ["H", 0.8333, 0.5, 0.3557], ["H", 0.0, 0.8333, 0.3557], ["H", 1.0, 0.3333, 0.3557], ["Ga", 0.9981, 0.4962, 0.0005], ["Ga", 0.1651, 0.8314, 0.0001], ["Ga", 0.993, 0.9914, 0.9993], ["Ga", 0.1631, 0.3355, 0.0009], ["Ga", 0.3379, 0.6677, 0.9975], ["Ga", 0.3306, 0.1684, 0.0007], ["Ga", 0.4951, 0.4947, 0.0018], ["Ga", 0.6633, 0.8354, 0.0006], ["Ga", 0.4971, 0.0021, 0.9987], ["Ga", 0.6655, 0.3288, 0.0008], ["Ga", 0.8308, 0.6633, 0.0032], ["Ga", 0.8369, 0.1667, 0.0008], ["N", 0.1684, 0.6643, 0.0125], ["N", 0.3315, 0.001, 0.0144], ["N", 0.1599, 0.1638, 0.0129], ["N", 0.3322, 0.5016, 0.0153], ["N", 0.496, 0.8356, 0.0135], ["N", 0.4999, 0.3308, 0.015], ["N", 0.6626, 0.6659, 0.0139], ["N", 0.832, 0.998, 0.0149], ["N", 0.667, 0.1628, 0.0138], ["N", 0.8311, 0.4965, 0.015], ["N", 0.9989, 0.8304, 0.015], ["N", 0.9978, 0.3328, 0.0159], ["Ga", 0.1676, 0.6663, 0.0568], ["Ga", 0.3336, 0.0003, 0.0575], ["Ga", 0.1653, 0.1662, 0.0571], ["Ga", 0.3329, 0.5008, 0.0579], ["Ga", 0.4986, 0.8336, 0.0572], ["Ga", 0.5001, 0.3329, 0.0581], ["Ga", 0.6656, 0.6668, 0.0578], ["Ga", 0.8335, 0.0001, 0.0578], ["Ga", 0.6666, 0.1655, 0.0574], ["Ga", 0.8332, 0.499, 0.0581], ["Ga", 0.0007, 0.8339, 0.058], ["Ga", 0.9997, 0.3333, 0.0583], ["N", 0.0, 0.5, 0.0719], ["N", 0.1667, 0.8333, 0.0719], ["N", 0.0, 0.0, 0.0719], ["N", 0.1667, 0.3333, 0.0719], ["N", 0.3333, 0.6667, 0.0719], ["N", 0.3333, 0.1667, 0.0719], ["N", 0.5, 0.5, 0.0719], ["N", 0.6667, 0.8333, 0.0719], ["N", 0.5, 0.0, 0.0719], ["N", 0.6667, 0.3333, 0.0719], ["N", 0.8333, 0.6667, 0.0719], ["N", 0.8333, 0.1667, 0.0719], ["Ga", 0.0, 0.5, 0.1154], ["Ga", 0.1667, 0.8333, 0.1154], ["Ga", 0.0, 0.0, 0.1154], ["Ga", 0.1667, 0.3333, 0.1154], ["Ga", 0.3333, 0.6667, 0.1154], ["Ga", 0.3333, 0.1667, 0.1154], ["Ga", 0.5, 0.5, 0.1154], ["Ga", 0.6667, 0.8333, 0.1154], ["Ga", 0.5, 0.0, 0.1154], ["Ga", 0.6667, 0.3333, 0.1154], ["Ga", 0.8333, 0.6667, 0.1154], ["Ga", 0.8333, 0.1667, 0.1154], ["N", 0.1667, 0.6667, 0.1296], ["N", 0.3333, 1.0, 0.1296], ["N", 0.1667, 0.1667, 0.1296], ["N", 0.3333, 0.5, 0.1296], ["N", 0.5, 0.8333, 0.1296], ["N", 0.5, 0.3333, 0.1296], ["N", 0.6667, 0.6667, 0.1296], ["N", 0.8333, 1.0, 0.1296], ["N", 0.6667, 0.1667, 0.1296], ["N", 0.8333, 0.5, 0.1296], ["N", 0.0, 0.8333, 0.1296], ["N", 1.0, 0.3333, 0.1296], ["Ga", 0.1667, 0.6667, 0.1731], ["Ga", 0.3333, 1.0, 0.1731], ["Ga", 0.1667, 0.1667, 0.1731], ["Ga", 0.3333, 0.5, 0.1731], ["Ga", 0.5, 0.8333, 0.1731], ["Ga", 0.5, 0.3333, 0.1731], ["Ga", 0.6667, 0.6667, 0.1731], ["Ga", 0.8333, 1.0, 0.1731], ["Ga", 0.6667, 0.1667, 0.1731], ["Ga", 0.8333, 0.5, 0.1731], ["Ga", 0.0, 0.8333, 0.1731], ["Ga", 1.0, 0.3333, 0.1731], ["N", 0.0, 0.5, 0.1873], ["N", 0.1667, 0.8333, 0.1873], ["N", 0.0, 0.0, 0.1873], ["N", 0.1667, 0.3333, 0.1873], ["N", 0.3333, 0.6667, 0.1873], ["N", 0.3333, 0.1667, 0.1873], ["N", 0.5, 0.5, 0.1873], ["N", 0.6667, 0.8333, 0.1873], ["N", 0.5, 0.0, 0.1873], ["N", 0.6667, 0.3333, 0.1873], ["N", 0.8333, 0.6667, 0.1873], ["N", 0.8333, 0.1667, 0.1873], ["Ga", 0.0, 0.5, 0.2308], ["Ga", 0.1667, 0.8333, 0.2308], ["Ga", 0.0, 0.0, 0.2308], ["Ga", 0.1667, 0.3333, 0.2308], ["Ga", 0.3333, 0.6667, 0.2308], ["Ga", 0.3333, 0.1667, 0.2308], ["Ga", 0.5, 0.5, 0.2308], ["Ga", 0.6667, 0.8333, 0.2308], ["Ga", 0.5, 0.0, 0.2308], ["Ga", 0.6667, 0.3333, 0.2308], ["Ga", 0.8333, 0.6667, 0.2308], ["Ga", 0.8333, 0.1667, 0.2308], ["N", 0.1667, 0.6667, 0.245], ["N", 0.3333, 1.0, 0.245], ["N", 0.1667, 0.1667, 0.245], ["N", 0.3333, 0.5, 0.245], ["N", 0.5, 0.8333, 0.245], ["N", 0.5, 0.3333, 0.245], ["N", 0.6667, 0.6667, 0.245], ["N", 0.8333, 1.0, 0.245], ["N", 0.6667, 0.1667, 0.245], ["N", 0.8333, 0.5, 0.245], ["N", 0.0, 0.8333, 0.245], ["N", 1.0, 0.3333, 0.245], ["H", 0.3333, 1.0, 0.2677], ["H", 0.1667, 0.1667, 0.2677], ["H", 0.3333, 0.5, 0.2677], ["H", 0.5, 0.8333, 0.2677], ["H", 0.6667, 0.6667, 0.2677], ["H", 0.6667, 0.1667, 0.2677], ["H", 0.8333, 0.5, 0.2677], ["H", 0.0, 0.8333, 0.2677], ["H", 1.0, 0.3333, 0.2677], ["Hf", 0.0077, 0.4002, 0.6937], ["O", 0.5037, 0.6684, 0.7157], ["Be", 0.5713, 0.1806, 0.9428], ["O", 0.6604, 0.956, 0.9082], ["O", 0.4631, 0.3498, 0.8764], ["Hf", 0.2346, 0.6533, 0.7463], ["O", 0.3963, 0.1049, 0.7175], ["Hf", 0.483, 0.5371, 0.8637], ["O", 0.0351, 0.3857, 0.8317], ["O", 0.6613, 0.3201, 0.9596], ["O", 0.4812, 0.5473, 0.91], ["Hf", 0.4423, 0.4827, 0.7923], ["O", 0.6386, 0.3009, 0.8554], ["O", 0.9426, 0.9391, 0.9593], ["O", 0.7206, 0.1648, 0.8093], ["Be", 0.6449, 0.4204, 0.8769], ["O", 0.8492, 0.4896, 0.8128], ["O", 0.0006, 0.5261, 0.6623], ["O", 0.4863, 0.4577, 0.6644], ["O", 0.0653, 0.162, 0.8497], ["O", 0.9533, 0.6629, 0.9076], ["O", 0.7075, 0.0009, 0.7118], ["Hf", 0.0916, 0.3017, 0.7547], ["O", 0.5805, 0.5466, 0.7574], ["Be", 0.7675, 0.7439, 0.8846], ["O", 0.1489, 0.731, 0.7771], ["O", 0.4471, 0.2712, 0.7865], ["O", 0.8825, 0.1809, 0.9605], ["Hf", 0.9055, 0.185, 0.8214], ["O", 0.0105, 0.2265, 0.714], ["Be", 0.6383, 0.4528, 0.748], ["Hf", 0.4396, 0.1481, 0.8647], ["Hf", 0.454, 0.3527, 0.9255], ["O", 0.2054, 0.482, 0.7202], ["O", 0.8749, 0.7249, 0.6659], ["O", 0.251, 0.0169, 0.7783], ["Be", 0.8581, 0.7886, 0.9458], ["O", 0.6623, 0.8617, 0.9604], ["O", 0.167, 0.3482, 0.6668], ["Hf", 0.302, 0.0082, 0.9369], ["O", 0.6279, 0.3917, 0.717], ["O", 0.0272, 0.716, 0.8357], ["O", 0.4838, 0.6296, 0.8251], ["O", 0.2765, 0.3386, 0.7663], ["Be", 0.599, 0.6842, 0.7427], ["Hf", 0.8128, 0.6482, 0.8287], ["O", 0.7999, 0.7763, 0.8041], ["O", 0.3812, 0.6563, 0.9563], ["O", 0.5127, 0.9755, 0.6638], ["O", 0.1893, 0.8194, 0.6612], ["O", 0.9652, 0.462, 0.9601], ["O", 0.6324, 0.7497, 0.8736], ["O", 0.1653, 0.3892, 0.9619], ["O", 0.5196, 0.8808, 0.8201], ["O", 0.4779, 0.1026, 0.8182], ["Be", 0.3477, 0.1106, 0.805], ["O", 0.3776, 0.6436, 0.7762], ["O", 0.4818, 0.1746, 0.9143], ["O", 0.7282, 0.8231, 0.7509], ["O", 0.2851, 0.1297, 0.8362], ["Hf", 0.8407, 0.5122, 0.9358], ["O", 0.9112, 0.8468, 0.8664], ["O", 0.2016, 0.7243, 0.8785], ["Be", 0.5668, 0.0334, 0.8118], ["Hf", 0.6059, 0.9076, 0.8623], ["Hf", 0.5308, 0.8501, 0.6902], ["Hf", 0.8331, 0.0155, 0.9339], ["Hf", 0.321, 0.1832, 0.7492], ["O", 0.4428, 0.4576, 0.9624], ["O", 0.2519, 0.6242, 0.83], ["Be", 0.7282, 0.3416, 0.731], ["O", 0.1365, 0.8768, 0.7155], ["Hf", 0.4801, 0.277, 0.6857], ["O", 0.6713, 0.4327, 0.9113], ["O", 0.7656, 0.7816, 0.9195], ["O", 0.6053, 0.4813, 0.8173], ["O", 0.706, 0.5842, 0.8682], ["O", 0.8067, 0.0237, 0.8509], ["O", 0.8175, 0.2926, 0.7154], ["O", 0.4862, 0.0316, 0.9575], ["O", 0.6191, 0.283, 0.6601], ["O", 0.9627, 0.0697, 0.8997], ["O", 0.2524, 0.4784, 0.8717], ["Be", 0.788, 0.9284, 0.7251], ["O", 0.3324, 0.3151, 0.7104], ["Be", 0.3013, 0.938, 0.7143], ["Hf", 0.0684, 0.7981, 0.8776], ["O", 0.0825, 0.4659, 0.7725], ["Be", 0.0106, 0.3497, 0.948], ["Be", 0.1238, 0.8629, 0.7732], ["O", 0.3775, 0.6623, 0.6649], ["Be", 0.0287, 0.9239, 0.7309], ["O", 0.419, 0.743, 0.887], ["Be", 0.3216, 0.4939, 0.9549], ["Be", 0.2048, 0.4547, 0.8365], ["Be", 0.936, 0.0087, 0.8662], ["Be", 0.4142, 0.7123, 0.8102], ["O", 0.9842, 0.8475, 0.7618], ["O", 0.9082, 0.9193, 0.7091], ["O", 0.0497, 0.5841, 0.7174], ["O", 0.1272, 0.0955, 0.7338], ["Hf", 0.549, 0.7455, 0.9237], ["O", 0.8278, 0.6516, 0.9618], ["O", 0.9905, 0.0097, 0.6602], ["Hf", 0.3659, 0.5039, 0.6911], ["O", 0.9716, 0.1596, 0.7839], ["Hf", 0.035, 0.7132, 0.6864], ["Hf", 0.6452, 0.3188, 0.8068], ["Hf", 0.1199, 0.1507, 0.6896], ["Be", 0.8396, 0.8202, 0.7722], ["Be", 0.7844, 0.1512, 0.6975], ["O", 0.3294, 0.1722, 0.9594], ["O", 0.0007, 0.3376, 0.9134], ["Be", 0.8561, 0.8674, 0.6755], ["O", 0.7088, 0.375, 0.7639], ["O", 0.2557, 0.2763, 0.9141], ["Hf", 0.0607, 0.5729, 0.8091], ["O", 0.2285, 0.9773, 0.8945], ["O", 0.8607, 0.211, 0.6668], ["O", 0.3549, 0.8282, 0.7199], ["O", 0.2875, 0.3729, 0.826], ["O", 0.6946, 0.8386, 0.6656], ["Be", 0.2655, 0.6306, 0.868], ["Hf", 0.1106, 0.2801, 0.8916], ["Be", 0.212, 0.2158, 0.835], ["O", 0.2891, 0.1586, 0.6633], ["O", 0.4653, 0.9809, 0.8728], ["O", 0.1745, 0.8475, 0.9598], ["Be", 0.3527, 0.8366, 0.8829]]}, "definitions": "The barrier for holes is the channel's valence edge less the insulator's, and that for electrons is the insulator's conduction edge less the channel's. By our own rule, the glass's valence edge passes over one filled level for every 20 anions, which in oxides usually puts it 0.2 to 0.7 eV under the highest, and with nitrogen can put it further. Its conduction edge passes over up to as many empty levels that are spread over fewer than ten atoms.", "run_times": ["r²SCAN and HSE06 on the channel's crystal (4 atoms): 11 s on 16 vCPUs (Intel Xeon).", "melt, quench and vibrations of the glass with PET-MAD, 6 runs (115 atoms): 3,082 to 3,896 s each on 4 vCPUs (AMD EPYC).", "r²SCAN relaxation of the glass in the DFT code, 6 runs (115 atoms): 161 to 520 s each on 16 vCPUs (AMD EPYC, Intel Xeon).", "levels of the glass in the DFT code, once with HSE06 and twice with dielectric-dependent PBE0, 6 runs (115 atoms): 367 to 739 s each on 16 vCPUs (AMD EPYC, Intel Xeon).", "melt and quench of the insulator on the channel with PET-MAD, 10 runs (297 atoms): 761 to 1,941 s each on 16 vCPUs (AMD EPYC, Intel Xeon).", "r²SCAN relaxation of the stack in the DFT code, 10 runs (387 atoms): 468 to 1,566 s each on 16 vCPUs (AMD EPYC, Intel Xeon)."]}